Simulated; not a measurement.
{"formula": "C6H6N4Ni", "space_group": "Pbcn", "property": "spin–orbit splittings at the band edges", "method": {"name": "r²SCAN with spin–orbit coupling", "program": "dft", "known_error": "In our tests on 11 semiconductors with no atom heavier than tellurium, r²SCAN's split-off energies were typically 5% under the measured ones (in Carrier and Wei, arXiv:cond-mat/0403409), while its gaps are usually too narrow, and its spin splittings have had only one test against measurement (Sakano et al., arXiv:1205.3005)."}, "notes": ["The bands, and so the gap, were made self-consistent with spin–orbit coupling, with no atom moved.", "The crystal has an inversion, which with time reversal keeps every level twofold, so no band's spins are split.", "The remaining notes are on the crystal's structure and ground state.", "The gap in r²SCAN+rVV10 is typically 20 to 30% too narrow, by our tests."], "structure": {"cell": {"a": 7.31, "b": 8.716, "c": 10.264}, "sites": [["Ni", "4c", 0, 0.0659, 0.25], ["C", "8d", 0.1076, 0.3118, 0.4247], ["C", "8d", 0.2148, 0.2098, 0.7568], ["C", "8d", 0.2286, 0.4321, 0.4256], ["N", "8d", 0.1456, 0.223, 0.3179], ["N", "8d", 0.1595, 0.0819, 0.8185], ["H", "8d", -0.003, 0.2837, 0.4902], ["H", "8d", 0.1563, 0.2518, 0.6675], ["H", "8d", 0.2428, 0.4752, 0.9942]], "relaxed_in": "r²SCAN+rVV10", "starting_structure": "a measured one from the Crystallography Open Database"}, "values": {"r²SCAN_gap_without_the_coupling_eV": 2.14, "r²SCAN_gap_with_the_coupling_eV": 2.12, "valence_top_at": "Γ", "conduction_bottom_at": "Γ", "valence_spin_splitting_meV": 0, "valence_spin_splitting_coefficient_α_eV_Å": 0, "conduction_spin_splitting_meV": 0, "conduction_spin_splitting_coefficient_α_eV_Å": 0}, "ground_state": {"method": "r²SCAN+rVV10", "program": "dft", "energy_above_hull_meV_per_atom": 160, "magnetic_order": "none"}, "notes_on_the_results": {"notes": ["Without the coupling, neither edge is a threefold level that lies clear of the other bands, so no split-off energy is given."]}, "run_times": {"this_property": ["r²SCAN single point (68 atoms, 16 k-points): 22 s on 4 vCPUs (AMD EPYC).", "r²SCAN single point (68 atoms, 72 k-points): 18 s on 16 vCPUs (AMD EPYC).", "r²SCAN single point with band energies, 2 runs (68 atoms, 16 k-points): 14 s (bands at 9 k-points) and 22 s (bands at 38 k-points) on 16 vCPUs (AMD EPYC).", "r²SCAN+SOC single point with band energies (68 atoms, 16 k-points, with a search for the band edges over many further k-points): 36 s on 16 vCPUs (AMD EPYC).", "Together these used 25 vCPU-minutes."]}}